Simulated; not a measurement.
{"step": "TiNF* → TiF* + N*", "face": "TiN(100)", "about": "Part of a network of reactions for the thermal atomic layer deposition of TiN on itself. The slab was cut from the crystal at rev-vdW-DF2's lattice (a = 4.230 Å), and is 6.4 Å thick, with its lowest 50% of atoms held and N and Ti outermost. In rev-vdW-DF2 it had the lowest surface energy of 6 endings with the film's own formula, of 6 low-index faces that aren't polar, each in its smallest cell. In rev-vdW-DF2's tests of this slab with Cl, CO and an adatom, a finer k-mesh than the energies' moved an energy of adsorption by up to 0.03 eV (1.4%), a wider cell (where the site was the same) by 0.010 eV (0.5%), and more held layers by 0.12 eV (6.2%), where the percentages are of those energies' mean size. Its low work function can bring the program's warning of density in the vacuum, but 7.5 Å more vacuum moved the energies of NH₃, NH₂ and Br by under 0.001 eV (0.1% of their binding). Vibrations are taken on a rigid slab, so by the reduced mass the stretch of a bond to one of its N, other than H's, can be a quarter or more too low.", "method": "Plane-wave PAW DFT in our DFT code. rev-vdW-DF2 made the structures and vibrations, from starts that learned potentials proposed, and r²SCAN+rVV10, optB88-vdW and RPBE are single points on those structures. optB88-vdW is close kin to rev-vdW-DF2, so their agreement shows little, and RPBE has no dispersion, so it binds large fragments too weakly. A star marks what is adsorbed. Each fragment is alone in its cell on a clean face, where a film that grows is crowded and rough. Energies are electronic, with no zero-point energy unless they say so. The slab is Ti48N48, with its lowest 48 atoms held, in a cell of 1.07 nm² by 22.5 Å, with a dipole correction. Its k-mesh is 2×2 shifted for structures and 3×3 for energies, which are extrapolated from a Gaussian smearing of 0.2 eV. Each energy had a search for lower electronic states. rev-vdW-DF2's also tested for a magnet, and the other methods have spin only where it found one. Wavenumbers are with the slab held still, so by the reduced mass the stretch of a bond to one of its atoms is too low, by up to about half where that atom is much the lighter. Reactants and products are each at their lowest found, and apart, from runs that aren't among those timed here. Atoms count as bonded within 1.22 times the sum of their covalent radii plus 0.1 Å, and hollows of different stacking aren't told apart.", "search": "The learned potential PET-MAD began 18 scans and 40 guesses with the bonds half made, and refined the lowest, which it also tried at 24 other places. Another learned potential climbed from 32 copies of the lowest tops. DFT tried 3 of the lowest paths, and a lower one may exist. Moves between sites and conformers are taken to be faster than the step. One calculator jumped between all these structures, which is the likely cause of any warning on its trajectory's energy.", "known_errors": ["Against 15 barriers of small molecules on Ru, Rh, Ir and NiAl, derived from measurements (three are those of functionals that match molecular beams, one of them RPBE), the mean absolute error was 0.41 eV (46% of the mean size) in rev-vdW-DF2, 0.50 (55%) in r²SCAN+rVV10, 0.35 (39%) in optB88-vdW and 0.16 (18%) in RPBE. On average rev-vdW-DF2 put the 7 from the gas 0.56 eV (77%) too low, the 5 splittings on the surface 0.29 eV (31%) too low and the 3 recombinations 0.28 eV (22%) too high. In rev-vdW-DF2, 29 differences between them of over 0.2 eV (0.87 on average) were 58% off, and 86% had the right sign. So rev-vdW-DF2 missed our pass mark (0.2 eV and 25%, with differences under 50% off and 85% right in sign). RPBE met it. Trends between faces are barely tested. No measured case had a halogen, a precursor or a large ligand, or was on Mo or a silicide.", "In all 26 whole reactions that were checked against tabulated enthalpies (of metal halides, carbonyls and RuO₄), all four methods put the way from the gaseous precursor to the film too far uphill, by a mean 1.6 to 1.9 eV a molecule (47% to 57% of the mean size). Their spread doesn't show this error, and how it's shared among the steps is unknown.", "A random 162 steps were searched again on PET-MAD alone, about three times as hard and from another seed. In rev-vdW-DF2 its top was over 0.1 eV lower (about 14% of a typical barrier) in 24, and that much higher in 11. Only 10 of the lower ones were converged saddles that lead to the products, and those were at most 0.5 eV lower.", "As a test of the program alone, VASP made r²SCAN+rVV10 single points on the same structures for 1099 steps of smaller fragments without spin. Its barriers differed from our DFT code's by a mean 0.004 eV (0.6% of their mean size), and by at most 0.03."], "outcome": "The top is a saddle that was converged on DFT's forces, with a negative curvature along its mode. DFT relaxations from its two sides gave the structures before and after it. Those could stop at 0.05 eV/Å, so either may be a shelf and no true minimum.", "top_above_the_reactants_eV": {"rev-vdW-DF2": 3.02, "r²SCAN+rVV10": 3.11, "optB88-vdW": 3.14, "RPBE": 3.17, "range": "0.15 eV, 5% of their mean size (0.12 eV without RPBE)"}, "reaction_energy_eV": {"rev-vdW-DF2": 2.81, "r²SCAN+rVV10": 3.15, "optB88-vdW": 2.97, "RPBE": 2.79, "range": "0.36 eV, 12% of their mean size (0.34 eV without RPBE)", "signs": "agree"}, "rates": {"about": "By transition-state theory, at kT/h over the highest in free energy of the top and the two sides, with no tunnelling, diffusion or count of equivalent paths. Where two fragments meet, a constant is per site, and is to be multiplied by both coverages. The adsorbate's atoms vibrate harmonically on a rigid slab, with imaginary modes and those under 50 cm⁻¹ raised to that, which understates the entropy of what is loosely bound.", "°C": [200, 300, 400], "forward": {"rev-vdW-DF2_zero_point_change_to_the_top_eV": -0.02, "rev-vdW-DF2_prefactor_over_the_top_at_300_°C_per_s": "3.3e+12", "log10_rate_constant_per_s": {"rev-vdW-DF2": [-19.5, -13.9, -10.0], "r²SCAN+rVV10": [-20.4, -14.6, -10.6], "optB88-vdW": [-20.8, -15.0, -10.9], "RPBE": [-21.1, -15.2, -11.1], "range": [1.6, 1.3, 1.1], "range_without_RPBE": [1.3, 1.1, 0.9]}}, "backward": {"rev-vdW-DF2_zero_point_change_to_the_top_eV": -0.02, "rev-vdW-DF2_prefactor_over_the_top_at_300_°C_per_s": "2.2e+12", "log10_rate_constant_per_s": {"rev-vdW-DF2": [10.3, 10.6, 10.9], "r²SCAN+rVV10": [13.0, 12.9, 12.8], "optB88-vdW": [10.6, 11.0, 11.2], "RPBE": [8.4, 9.1, 9.6], "range": [4.6, 3.8, 3.2], "range_without_RPBE": [2.7, 2.3, 1.9]}}}, "in_rev-vdW-DF2": {"apart": {"TiNF*": "Ti to 1 N and 4 Ti; F to 1 Ti; N to 1 Ti", "TiF*": "Ti to 2 N and 2 Ti", "N*": "N to 1 N and 2 Ti"}, "along_the_path": {"before": {"eV_against_the_top_on_the_structures_mesh": -1.31, "parting_Ti1–N3_Å": 1.96, "bonded": "Ti to 2 N and 2 Ti; N to 1 N and 2 Ti"}, "top": {"eV_against_the_top_on_the_structures_mesh": 0.0, "parting_Ti1–N3_Å": 3.05, "bonded": "Ti to 1 N and 4 Ti; F to 1 Ti; N to 1 N and 2 Ti"}, "after": {"eV_against_the_top_on_the_structures_mesh": -0.02, "parting_Ti1–N3_Å": 3.33, "bonded": "Ti to 1 N and 4 Ti; F to 1 Ti; N to 1 N and 2 Ti"}}, "at_the_top": {"bonds_to_the_slab_Å": {"Ti1–N(s)": [1.86], "Ti1–Ti(s)": [2.81, 2.94, 2.95, 3.12], "F2–Ti(s)": [2.21], "N3–N(s)": [1.4], "N3–Ti(s)": [2.04, 2.04]}, "own_bonds_Å": {"Ti1–F2": 1.9}, "bader_charge_e": -0.5, "bader_charges_e": {"Ti1": 1.02, "F2": -0.74, "N3": -0.78}, "work_function_eV": {"clean": 3.17, "with_it": 3.53}, "d_band_centre_of_the_bonded_atoms_when_clean_eV": 0.79, "moment_of_the_cell_μB": 1.16, "largest_move_of_a_slab_atom_Å": 0.2, "wavenumbers_cm-1": "87i 78 132 197 302 344 388 502 675", "structure_Å": "Ti1 0.00 0.00 1.86; F2 0.50 -1.81 2.12; N3 -2.33 -1.83 1.12; Ti(s) 2.10 0.68 -0.07; Ti(s) -2.24 -0.17 -0.05; Ti(s) 0.53 -1.96 -0.08; Ti(s) -0.44 2.38 -0.10; N(s) -0.05 0.20 0.01; Ti(s) -3.78 -2.66 -0.05; N(s) -1.60 -2.32 0.03"}}, "notes": ["In r²SCAN+rVV10 the top lies below the reactants or the products, so the barrier is only the rise to the higher of those."], "run_times": ["a search for a fragment's poses with the learned potential PET-MAD (99 atoms): 422 s on 16 vCPUs (AMD EPYC).", "a search for a step's saddles with the learned potential PET-MAD (99 atoms): 755 s on 16 vCPUs (AMD EPYC).", "rev-vdW-DF2 search for a saddle and its ends in our DFT code, with the learned potential PET-MAD choosing the steps (99 atoms): 3,657 s on 16 vCPUs (Intel Xeon).", "rev-vdW-DF2 relaxation of a slab in our DFT code (96 atoms): 72 s on 16 vCPUs (Intel Xeon).", "rev-vdW-DF2 single point on a slab in our DFT code, with a search for lower electronic states, 3 runs (96 to 99 atoms): 50 to 671 s each on 16 vCPUs (AMD EPYC, Intel Xeon).", "r²SCAN+rVV10 single point on a slab in our DFT code, with a search for lower electronic states, 2 runs (96 to 99 atoms): 131 to 2,206 s each on 16 vCPUs (AMD EPYC, Intel Xeon).", "optB88-vdW single point on a slab in our DFT code, with a search for lower electronic states, 2 runs (96 to 99 atoms): 105 to 484 s each on 16 vCPUs (AMD EPYC, Intel Xeon).", "RPBE single point on a slab in our DFT code, with a search for lower electronic states, 2 runs (96 to 99 atoms): 47 to 429 s each on 16 vCPUs (Intel Xeon).", "searches for saddles and their ends with a learned potential, and not DFT (99 atoms): 16 s on one shared H100.", "rev-vdW-DF2 force constants of an adsorbate by finite differences in our DFT code (99 atoms): 694 s on 16 vCPUs (AMD EPYC)."]}